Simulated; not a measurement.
{"formula": "MgCd4O5", "space_group": "I4/m", "property": "infrared spectrum", "method": {"name": "r²SCAN, from the harmonic vibrations at Γ and the Born charges", "program": "dft", "known_error": "In our tests of r²SCAN on 200 measured infrared and Raman lines of 41 crystals, half of the frequencies were within 1.6% and nine in ten within 7%, soft ones worst, but no intensity was compared with a measurement."}, "notes": ["By symmetry, the optical modes are 4Ag + 4Bg + 2Eg, seen in Raman spectra alone; 3Au + 5Eu, seen in infrared spectra alone; and 2Bu, seen in neither.", "Only a few kinds of bond are examined in naming a mode's motion, so it may also stretch others.", "The lines are at their harmonic, transverse frequencies. Stability away from Γ wasn't calculated. Intensities are areas, averaged over directions and for a mole of the formula as it's written. A relative one has the largest as 100, and is null where symmetry forbids the line. Brackets give the direction of the field that is absorbed. Only the main shares of the kinetic energy are given.", "The remaining notes are on the crystal's structure and ground state.", "The gap of an oxide of Zn, Cd, In or tetravalent Sn in r²SCAN is often half the real one."], "structure": {"cell": {"a": 7.316, "c": 4.623}, "sites": [["Mg", "2a", 0, 0, 0], ["Cd", "8h", 0.2016, 0.4023, 0], ["O", "2b", 0, 0, 0.5], ["O", "8h", 0.0878, 0.7193, 0]], "relaxed_in": "r²SCAN", "starting_structure": "a calculated one from the Alexandria database"}, "values": {"infrared_active_lines": 8, "strongest_line_cm-1": 240, "its_intensity_km_per_mol": 1900, "total_intensity_km_per_mol": 6281, "highest_polar_longitudinal_frequency_cm-1": 520, "lines": [{"frequency_cm-1": 105, "symmetry": "Au (∥ c)", "relative_intensity": 38, "raman_active": false, "kinetic_energy": "O 52%, Mg 48%", "motion": "stretches Mg–O"}, {"frequency_cm-1": 112, "symmetry": "Ag", "relative_intensity": null, "raman_active": true, "kinetic_energy": "Cd 100%"}, {"frequency_cm-1": 123, "symmetry": "Bu", "relative_intensity": null, "raman_active": false, "kinetic_energy": "Cd 95%"}, {"frequency_cm-1": 125, "symmetry": "Eu (⊥ c)", "relative_intensity": 8, "raman_active": false, "kinetic_energy": "Cd 90%"}, {"frequency_cm-1": 125, "symmetry": "Eg", "relative_intensity": null, "raman_active": true, "kinetic_energy": "Cd 95%"}, {"frequency_cm-1": 134, "symmetry": "Bg", "relative_intensity": null, "raman_active": true, "kinetic_energy": "Cd 98%"}, {"frequency_cm-1": 152, "symmetry": "Bg", "relative_intensity": null, "raman_active": true, "kinetic_energy": "Cd 99%"}, {"frequency_cm-1": 171, "symmetry": "Ag", "relative_intensity": null, "raman_active": true, "kinetic_energy": "Cd 96%"}, {"frequency_cm-1": 240, "symmetry": "Eu (⊥ c)", "relative_intensity": 100, "raman_active": false, "kinetic_energy": "O 65%, Cd 25%"}, {"frequency_cm-1": 240, "symmetry": "Au (∥ c)", "relative_intensity": 22, "raman_active": false, "kinetic_energy": "O 43%, Mg 42%, Cd 16%"}, {"frequency_cm-1": 263, "symmetry": "Bg", "relative_intensity": null, "raman_active": true, "kinetic_energy": "O 99%"}, {"frequency_cm-1": 305, "symmetry": "Eu (⊥ c)", "relative_intensity": 67, "raman_active": false, "kinetic_energy": "Mg 78%, O 20%", "motion": "stretches Mg–O"}, {"frequency_cm-1": 307, "symmetry": "Ag", "relative_intensity": null, "raman_active": true, "kinetic_energy": "O 95%", "motion": "stretches Cd–O"}, {"frequency_cm-1": 358, "symmetry": "Eu (⊥ c)", "relative_intensity": 23, "raman_active": false, "kinetic_energy": "O 97%", "motion": "stretches Cd–O"}, {"frequency_cm-1": 375, "symmetry": "Au (∥ c)", "relative_intensity": 50, "raman_active": false, "kinetic_energy": "O 91%", "motion": "stretches Cd–O"}, {"frequency_cm-1": 387, "symmetry": "Bu", "relative_intensity": null, "raman_active": false, "kinetic_energy": "O 95%", "motion": "stretches Cd–O"}, {"frequency_cm-1": 388, "symmetry": "Ag", "relative_intensity": null, "raman_active": true, "kinetic_energy": "O 100%", "motion": "stretches Cd–O"}, {"frequency_cm-1": 390, "symmetry": "Eg", "relative_intensity": null, "raman_active": true, "kinetic_energy": "O 95%", "motion": "stretches Cd–O"}, {"frequency_cm-1": 438, "symmetry": "Eu (⊥ c)", "relative_intensity": 22, "raman_active": false, "kinetic_energy": "O 97%", "motion": "stretches Cd–O"}, {"frequency_cm-1": 442, "symmetry": "Bg", "relative_intensity": null, "raman_active": true, "kinetic_energy": "O 99%", "motion": "stretches Cd–O"}]}, "ground_state": {"method": "r²SCAN", "program": "dft", "energy_above_hull_meV_per_atom": 45, "magnetic_order": "none"}, "notes_on_the_results": {"notes": ["The Born charges, as means over directions and each element's atoms, are 2.17 for Mg, 2.41 for Cd and −2.36 for O."]}, "run_times": {"this_property": ["r²SCAN DFPT Γ-point phonons, permittivity and Born charges with their ground state (10 atoms, 160 k-points, further k-points of its own for the field's response): 54 s on 16 vCPUs (AMD EPYC)."]}}